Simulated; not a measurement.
{"formula": "SrSc2Se4", "space_group": "P2/m", "property": "band gap", "method": {"name": "HSE06, without phonons or spin–orbit coupling, but for the values that name the coupling", "program": "dft", "known_error": "In our tests on 150 semiconductors to which it gave 1 to 4 eV, HSE06 missed the measured gap by 0.3 eV on average, and was up to about 1 eV too narrow in ionic ones."}, "notes": ["In our tests on 16 gaps under 4 eV, HSE06 with the coupling was 0.2 eV narrower than measured on average, and it can be 1 eV narrower in an ionic crystal."], "caution": "The crystal's structure or ground state is in some doubt; see the notes after the results.", "values": {"band_gap_eV": 1.6, "gap_type": "direct", "valence_top_at": "Γ", "conduction_bottom_at": "Γ", "least_direct_gap_eV": 1.6, "band_gap_with_spin_orbit_eV": 1.51}, "structure": {"cell": {"a": 6.653, "b": 3.971, "c": 7.437, "beta": 107.2}, "sites": [["Sr", "1a", 0, 0, 0], ["Sc", "1f", 0, 0.5, 0.5], ["Sc", "1g", 0.5, 0, 0.5], ["Se", "2m", 0.2393, 0, 0.7101], ["Se", "2n", 0.2679, 0.5, 0.2836]], "relaxed_in": "r²SCAN+rVV10", "starting_structure": "a calculated one, made by putting other elements into a structure from the Materials Project or the Crystallography Open Database and relaxing it with the learned potential PET-OMat"}, "ground_state": {"method": "r²SCAN+rVV10", "program": "dft", "energy_above_hull_meV_per_atom": 44, "band_gap_eV": 1.09, "magnetic_order": "none"}, "notes_on_the_results": {"notes": ["The gap with spin–orbit coupling is HSE06's, less the 0.09 eV that the coupling takes from the gap in r²SCAN on this structure.", "The remaining notes are on the crystal's structure and ground state.", "The crystal lies 44 meV per atom above another structure of this formula, one built by analogy with a form of SrLu₂Se₄, in space group Pnma."]}, "run_times": {"this_property": ["HSE06 single point with band energies (7 atoms, 80 k-points, bands at 3 k-points): 17 s on 16 vCPUs (AMD EPYC).", "r²SCAN single point, 2 runs (7 atoms): 7 s (50 k-points) and 13 s (210 k-points) on 4 vCPUs (AMD EPYC).", "r²SCAN single point with band energies, 2 runs (7 atoms, 50 k-points): 9 s (bands at 22 k-points) and 18 s (bands at 120 k-points) on 4 vCPUs (AMD EPYC).", "r²SCAN+SOC single point with band energies (7 atoms, 50 k-points, with a search for the band edges over many further k-points): 10 s on 16 vCPUs (AMD EPYC).", "Together these used 10 vCPU-minutes.", "Of these, the runs added for a study of the band edges with spin–orbit coupling (methods run: r²SCAN, r²SCAN+SOC) used 5.8 vCPU-minutes.", "A calculation may also rest on runs that weren't added for it."]}}